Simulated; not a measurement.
{"formula": "CuZnGa4", "space_group": "I4/mcm", "property": "orbital make-up of the electronic states", "method": {"name": "r²SCAN, with Löwdin's projections of the states", "program": "our DFT code", "known_error": "In our tests on 61 crystals, our DFT code and VASP agreed within 0.05 eV on a centre and 1 point on a share nine times in ten, but another choice of orbitals often changes a share by 10 to 60% of itself, and typically moves a centre by 0.1 eV, or by 0.3 for an early metal's d and 0.7 for a metal's p."}, "notes": ["Our DFT code projects the states on free atoms' orbitals, made orthogonal by Löwdin's method, and our own script averages over energy, so counts and shares are approximate.", "A shell's centre is the mean energy of the middle 80% of its filled states, over all its element's atoms, and its marks are the means around their 10% and 90% points. Its count includes its share of the bonds, so a formally empty shell has one too.", "In our tests against measurement (in arXiv:1505.05245 and arXiv:2007.11150), r²SCAN put the d states of Zn and Cd 1.6 to 3.2 eV too high.", "Energies are from the Fermi level, and states are counted down to −12 eV, or −17 for Zn 3d, Ga 4s and Ga 4p. A shell may have gaps between its marks, so its centre is a mean and needn't be a level. Weight in a distant band can pull a mark far out, and the centre too.", "Densities of states are of both spins, and are converged to about 5%, except beside narrow peaks and in dips. Those at the Fermi level are averaged over about 0.1 eV, so beside a steep edge they take in its tail.", "The rest of the states lies in shells that aren't named, such as most elements' outer s, or in no orbital, as between the atoms. Most metals' empty p shells aren't projected on, so their neighbours' counts and shares take in part of that weight."], "structure": {"cell": {"a": 6.231, "c": 9.879}, "sites": [["Cu", "4a", 0, 0, 0.25], ["Zn", "4c", 0, 0, 0], ["Ga", "16l", 0.1509, 0.6509, 0.1384]], "relaxed_in": "r²SCAN", "starting_structure": "a calculated one from the Alexandria database"}, "values": {"filled_shells": {"Cu 3d": {"electrons_per_atom": 9.7, "centre_eV": -4.06, "lower_mark_eV": -5.0, "upper_mark_eV": -3.0}, "Zn 3d": {"electrons_per_atom": 9.9, "centre_eV": -7.96, "lower_mark_eV": -8.2, "upper_mark_eV": -7.5}, "Ga 4s": {"electrons_per_atom": 1.2, "centre_eV": -5.99, "lower_mark_eV": -10.2, "upper_mark_eV": -1.3}, "Ga 4p": {"electrons_per_atom": 2.2, "centre_eV": -4.12, "lower_mark_eV": -9.1, "upper_mark_eV": -0.8}}, "states_at_the_fermi_level_per_eV_per_atom": 0.24, "mean_states_per_eV_per_atom_in_ranges_from_the_fermi_level": {"−1.5 to 0 eV": 0.33, "−0.3 to 0 eV": 0.27, "0 to 0.3 eV": 0.21, "0 to 1.5 eV": 0.29}, "shares_at_the_fermi_level_percent": {"Ga 4p": 60, "Ga 4s": 23, "Cu 3d": 5, "Zn 3d": 1, "the rest": 11}, "states_at_the_fermi_level_per_eV_per_atom_of_its_element": {"Cu 3d": 0.07, "Zn 3d": 0.011, "Ga 4s": 0.084, "Ga 4p": 0.22}}, "ground_state": {"method": "r²SCAN", "program": "our DFT code", "energy_above_hull_meV_per_atom": 40, "magnetic_order": "none"}, "notes_on_the_results": {"notes": ["Within 1.5 eV of the Fermi level the density of states, per eV and atom and averaged over about 0.1 eV, is highest (0.40) at the lower end of that range. Within 1.5 eV of the Fermi level it is lowest (0.19) at +0.25 eV."]}, "run_times": {"this_property": ["Our DFT code, r²SCAN single point with density of states (12 atoms, 7×7×7 k-mesh, 13×13×13 k-mesh for the density of states): 21 s on 16 vCPUs (AMD EPYC)."]}}